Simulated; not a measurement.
{"formula": "Rb2HfS3", "space_group": "Cmcm", "property": "effective masses", "method": {"name": "r²SCAN+rVV10 without spin–orbit coupling or phonons, as the bare bands' conductivity masses, averaged over each edge's carriers at 300 K", "program": "The DFT code and BoltzTraP2 26.3.1", "known_error": "In our tests against HSE06 with spin–orbit coupling, r²SCAN's mean masses were 8% off for the electrons of 12 semiconductors and 13% off for the holes of nine, which were mostly too light."}, "notes": ["A carrier's mass is the harmonic mean over directions.", "The distance to the next band is the least at one k-point, among the states within 0.1 eV of the edge.", "Coordinates of k are in the reciprocal axes of the conventional cell.", "The remaining notes are on the crystal's structure and ground state.", "The gap in r²SCAN+rVV10 is typically 20 to 30% too narrow, by our tests."], "values": {"electron_mass_mₑ": 0.71, "electron_masses_by_direction_mₑ": {"along c": 0.28, "along a": 2.1, "along b": 6.4}, "electron_density_of_states_mass_mₑ": 1.3, "effective_density_of_conduction_states_at_300_K_per_cm3": 3.8e+19, "conduction_bottom_at": "zone-boundary point k = (1, 0, 0)", "distance_to_the_next_conduction_band_eV": 0.97, "hole_mass_mₑ": 0.79, "hole_masses_by_direction_mₑ": {"along c": 0.33, "along b": 1.4, "along a": 25}, "hole_density_of_states_mass_mₑ": 1.7, "effective_density_of_valence_states_at_300_K_per_cm3": 5.8e+19, "valence_top_at": "zone-boundary point k = (1, 0, 0)", "distance_to_the_next_valence_band_eV": 0.1}, "structure": {"cell": {"a": 12.133, "b": 8.772, "c": 6.77}, "sites": [["Rb", "8g", 0.1564, 0.1626, 0.25], ["Hf", "4c", 0, 0.5841, 0.25], ["S", "4c", 0, 0.8501, 0.25], ["S", "8e", 0.3602, 0, 0]], "relaxed_in": "r²SCAN+rVV10", "starting_structure": "a calculated one from the Alexandria database"}, "ground_state": {"method": "r²SCAN+rVV10", "program": "dft", "energy_above_hull_meV_per_atom": 0, "magnetic_order": "none"}, "notes_on_the_results": {"notes": ["The remaining notes are on the crystal's structure and ground state.", "The crystal's relaxation began in space group C2/c with 12 atoms in the primitive cell, and ended within 0.03 Å of the higher symmetry of space group Cmcm."]}, "run_times": {"this_property": ["r²SCAN+rVV10 single point with band energies, 6 runs (12 atoms, 30 k-points): from 8 s (bands at 55 k-points) to 16 s (bands at 259 k-points) on 16 vCPUs, summing to 77 s.", "BoltzTraP2, band interpolation and Boltzmann transport (12 atoms, 5 bands, 517 irreducible k-points): 18 s on 4 vCPUs (Intel Xeon).", "Together these used 22 vCPU-minutes."]}}